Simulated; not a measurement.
{"material": "amorphous Co₄₅B₃₅Fe₂₀", "nominal_atomic_percent": {"B": 35.0, "Co": 45.0, "Fe": 20.0}, "how_its_cells_were_made": "The learned potential PET-OMat-S 1.0 cooled 4 melts of about 100 atoms (starting temperature 2500 to 2800 K) at 70 to 77 K/ps, with its pressure corrected to DFT's, to 45% of their starting temperature, and then to 300 K in a few ps. VASP, in r²SCAN at one k-point, with collinear spin from a ferromagnetic start, then relaxed each glass's atoms and volume at 0 K. So fast a quench leaves more disorder than a real glass has, and the composition may really crystallise or unmix.", "cell": "Number 1 of 4. One cell's values scatter about the glass's.", "atoms_in_the_cell": {"B": 35, "Co": 45, "Fe": 20}, "structure": {"method": "A learned potential's quench, relaxed in r²SCAN by VASP.", "cubic_cell_side_angstrom": 9.667, "positions_angstrom": {"B": [[6.74, 5.31, 3.6], [3.7, 7.61, 2.54], [6.71, 5.57, 1.67], [3.75, 7.15, 4.17], [8.24, 8.47, 4.15], [5.57, 5.39, 7.29], [1.74, 8.16, 6.34], [0.18, 9.43, 3.94], [2.93, 0.87, 2.6], [8.52, 4.96, 1.97], [0.8, 2.7, 1.35], [4.73, 6.54, 8.49], [4.25, 2.73, 0.21], [6.78, 1.77, 8.18], [0.55, 1.5, 4.32], [1.13, 5.36, 3.92], [5.14, 9.37, 7.15], [7.9, 1.13, 9.37], [0.84, 9.27, 0.78], [2.23, 5.07, 7.33], [8.04, 7.68, 8.45], [1.2, 1.36, 8.02], [8.64, 5.61, 5.96], [2.78, 4.95, 1.24], [3.85, 5.86, 6.98], [8.97, 4.84, 8.67], [5.42, 7.73, 4.69], [2.33, 8.67, 9.28], [7.32, 3.03, 4.28], [4.91, 8.51, 1.59], [2.72, 0.27, 5.49], [8.18, 0.25, 6.18], [0.0, 6.26, 2.61], [5.09, 2.79, 2.23], [5.35, 2.88, 5.39]], "Co": [[6.3, 9.66, 0.56], [9.13, 2.79, 2.92], [8.91, 1.41, 7.58], [7.88, 1.23, 1.77], [0.15, 1.31, 0.11], [7.77, 3.48, 7.81], [1.95, 6.74, 2.67], [2.63, 7.15, 7.97], [8.78, 3.56, 0.52], [0.92, 4.62, 1.95], [3.9, 8.31, 5.94], [2.99, 2.66, 8.03], [2.4, 6.42, 5.5], [1.38, 5.05, 9.28], [4.38, 1.24, 6.05], [2.83, 2.94, 1.76], [5.25, 4.03, 3.86], [4.84, 1.17, 8.55], [1.51, 3.29, 3.94], [6.3, 2.53, 0.33], [7.02, 3.66, 2.34], [8.52, 8.8, 0.37], [7.05, 9.47, 7.9], [5.4, 6.69, 2.87], [5.93, 7.47, 7.14], [4.82, 4.55, 1.41], [1.05, 0.96, 2.41], [7.64, 5.92, 7.64], [0.57, 0.04, 5.84], [4.55, 1.06, 1.52], [7.19, 6.78, 4.92], [6.67, 8.99, 2.82], [8.45, 7.97, 6.52], [1.76, 2.08, 6.07], [2.67, 0.09, 7.53], [5.91, 1.6, 3.76], [1.14, 7.26, 0.42], [0.88, 4.62, 5.81], [6.89, 1.85, 6.17], [6.85, 4.42, 5.77], [2.73, 8.92, 1.55], [7.83, 6.92, 2.63], [0.04, 8.32, 2.4], [6.39, 9.23, 5.41], [4.91, 5.93, 5.34]], "Fe": [[3.23, 4.95, 3.41], [6.4, 4.87, 9.35], [3.79, 4.73, 8.82], [0.43, 8.83, 8.2], [3.42, 3.92, 5.89], [4.45, 8.6, 9.07], [2.11, 8.69, 4.02], [3.64, 6.69, 0.68], [3.55, 2.19, 4.01], [5.34, 3.26, 7.54], [9.05, 2.8, 5.58], [2.53, 1.17, 0.14], [8.74, 4.84, 4.06], [0.6, 3.42, 7.85], [0.17, 7.14, 4.69], [4.4, 9.33, 3.66], [8.68, 6.25, 0.38], [6.36, 7.27, 0.24], [8.18, 0.89, 4.16], [0.39, 6.34, 7.45]]}}, "density": {"method": "The volume that VASP's r²SCAN gave after the learned potential's quench.", "known_error": "Against 31 measured amorphous metals it was 3% high on average, and its root-mean-square error in a change was 9%.", "g_per_cm3": 7.62}}